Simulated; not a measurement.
{"material": "Pb(001) on Ta-ended TaB₂(0001) (aluminium diboride structure)", "family": "metal films on borides", "design": {"metal": "Pb(001)", "substrate": "TaB2(0001):Ta"}, "interface": "Pb(001) on Ta-ended TaB₂(0001) (aluminium diboride structure)", "metal_structure": "fcc", "model": "A clean film on a clean face, at 0 K. It is strained to a common cell with at least six of its atoms to a layer, and never to a smaller one or a multiple of that, even where the two lattices match, so it usually meets the face at many different sites. The work of adhesion is the work to part them, or twice the metal's surface energy if that is less. The contact angle follows from it by the Young–Dupré equation.", "method": "r²SCAN+rVV10 with PAW at 450 eV, in the DFT code. The learned potential PET-MAD searched for the face's reconstruction and the film's placing, and DFT relaxed the lowest that it found, with the ceramic's lower half held and the film's outer layers rigid. There is no dipole correction. Each material's crystal and surface energy, and an insulator's band edges, were calculated once beforehand, and aren't among this design's timed runs.", "check_against_measurements": {"summary": "The work of adhesion was compared with published wetting, mostly read at second hand (Samsonov 1973, Passerone 2006 and 2007, and others). Nearly all is of liquid drops, whose works were divided by 0.78, the median ratio of the liquids' measured tensions to the calculated surface energies. On 18 pairs, changes were 1.21 J/m² off, against 1.36 for predicting none. All 18 were calculated to wet fully, though 13 were measured at over 90°, perhaps on oxidised faces. Each value is then twice the metal's surface energy, whatever the substrate. With one disputed pair, Cu on TiB₂, the method is no better than predicting no change. The height is unchecked. Those pairs are all on TiB₂, ZrB₂ and HfB₂, so the other borides are unchecked, as are films of Sb, Bi and compounds.", "properties": {"work of adhesion": {"bar": "missed, with an error in a change of 1.21 J/m² where at most 0.45 was allowed, and 55% of signs right where 80% were needed", "least_change_taken_as_resolved": "1.3 J/m²"}}}, "caution": "Some of these results are doubtful; see the notes after them.", "work_of_adhesion_J_per_m2": 0.93, "work_to_part_J_per_m2": 2.51, "work_to_part_before_sides_relax_J_per_m2": 2.89, "work_to_part_by_PET_MAD_J_per_m2": 1.84, "given_back_as_sides_relax_J_per_m2": {"film": 0.36, "ceramic": 0.02}, "contact_angle_degrees": 0, "metal_surface_energy_J_per_m2": 0.47, "ceramic_surface_energy_mean_of_both_faces_J_per_m2": 2.98, "first_layer_above_highest_ceramic_atom_angstrom": 2.41, "first_layer_to_nearest_ceramic_atom": {"Pb–B": {"least_angstrom": 3.94, "mean_angstrom": 3.99, "film_atoms": 8, "film_atoms_near_the_least": 8, "near_means_within_angstrom": 0.35}, "Pb–Ta": {"least_angstrom": 2.87, "mean_angstrom": 2.94, "film_atoms": 8, "film_atoms_near_the_least": 8, "near_means_within_angstrom": 0.35}}, "in_the_top_angstrom_of_a_cell_of_the_bare_face": "1 Ta", "area_angstrom2": 99.0, "film_principal_strains": [0.0521, -0.0416], "angle_as_laid_between_film_shortest_in_plane_bond_and_face_shortest_repeat_degrees": 5.2, "k_mesh": [3, 2, 1], "structure_relaxed_by_PET_MAD": {"cell_angstrom": [[1.543, 8.018, 0.0], [-12.345, 0.0, 0.0], [0.0, 0.0, 29.616]], "elements": ["B", "B", "B", "B", "B", "B", "B", "B", "B", "B", "B", "B", "B", "B", "B", "B", "B", "B", "B", "B", "B", "B", "B", "B", "Ta", "Ta", "Ta", "Ta", "Ta", "Ta", "Ta", "Ta", "Ta", "Ta", "Ta", "Ta", "B", "B", "B", "B", "B", "B", "B", "B", "B", "B", "B", "B", "B", "B", "B", "B", "B", "B", "B", "B", "B", "B", "B", "B", "Ta", "Ta", "Ta", "Ta", "Ta", "Ta", "Ta", "Ta", "Ta", "Ta", "Ta", "Ta", "B", "B", "B", "B", "B", "B", "B", "B", "B", "B", "B", "B", "B", "B", "B", "B", "B", "B", "B", "B", "B", "B", "B", "B", "Ta", "Ta", "Ta", "Ta", "Ta", "Ta", "Ta", "Ta", "Ta", "Ta", "Ta", "Ta", "Pb", "Pb", "Pb", "Pb", "Pb", "Pb", "Pb", "Pb", "Pb", "Pb", "Pb", "Pb", "Pb", "Pb", "Pb", "Pb", "Pb", "Pb", "Pb", "Pb", "Pb", "Pb", "Pb", "Pb", "Pb", "Pb", "Pb", "Pb", "Pb", "Pb", "Pb", "Pb"], "positions_angstrom": [[-9.259, 1.782, 5.5], [-10.802, 4.455, 5.5], [-6.173, 1.782, 5.5], [-7.716, 4.455, 5.5], [-9.259, 7.127, 5.5], [-3.087, 1.782, 5.5], [-4.63, 4.455, 5.5], [-6.173, 7.127, 5.5], [-0.0, 1.782, 5.5], [-1.544, 4.455, 5.5], [-3.087, 7.127, 5.5], [-0.0, 7.127, 5.5], [-7.715, 0.891, 5.5], [-9.258, 3.563, 5.5], [-4.629, 0.891, 5.5], [-6.172, 3.563, 5.5], [-7.715, 6.236, 5.5], [-1.543, 0.891, 5.5], [-3.086, 3.563, 5.5], [-4.629, 6.236, 5.5], [-10.802, 0.891, 5.5], [0.0, 3.563, 5.5], [-1.543, 6.236, 5.5], [-10.802, 6.236, 5.5], [-7.716, 8.018, 7.149], [-10.802, 2.673, 7.149], [-4.629, 8.018, 7.149], [-7.716, 2.673, 7.149], [-9.259, 5.345, 7.149], [-1.543, 8.018, 7.149], [-4.629, 2.673, 7.149], [-6.172, 5.345, 7.149], [1.543, 8.018, 7.149], [-1.543, 2.673, 7.149], [-3.086, 5.345, 7.149], [-0.0, 5.345, 7.149], [-9.259, 1.782, 8.772], [-10.802, 4.455, 8.772], [-6.172, 1.782, 8.772], [-7.716, 4.455, 8.772], [-9.259, 7.127, 8.772], [-3.086, 1.782, 8.772], [-4.629, 4.455, 8.772], [-6.172, 7.127, 8.772], [-0.0, 1.782, 8.772], [-1.543, 4.455, 8.772], [-3.086, 7.127, 8.772], [-0.0, 7.127, 8.772], [-7.716, 0.891, 8.772], [-9.259, 3.564, 8.772], [-4.629, 0.891, 8.772], [-6.172, 3.564, 8.772], [-7.716, 6.236, 8.772], [-1.543, 0.891, 8.772], [-3.086, 3.564, 8.772], [-4.629, 6.236, 8.772], [-10.802, 0.891, 8.772], [-0.0, 3.564, 8.772], [-1.543, 6.236, 8.772], [-10.802, 6.236, 8.772], [-9.258, 0.005, 10.433], [-10.799, 2.672, 10.424], [-6.176, 0.003, 10.433], [-7.714, 2.676, 10.432], [-9.254, 5.351, 10.424], [-3.091, -0.003, 10.425], [-4.628, 2.672, 10.433], [-6.169, 5.346, 10.431], [-0.0, 0.004, 10.425], [-1.546, 2.676, 10.427], [-3.087, 5.344, 10.434], [-0.002, 5.344, 10.425], [-9.255, 1.788, 12.083], [-10.796, 4.458, 12.056], [-6.177, 1.789, 12.083], [-7.712, 4.466, 12.07], [-9.26, 7.14, 12.074], [-3.087, 1.776, 12.076], [-4.627, 4.448, 12.086], [-6.176, 7.134, 12.08], [-0.005, 1.782, 12.065], [-1.543, 4.46, 12.081], [-3.093, 7.124, 12.075], [-0.007, 7.127, 12.047], [-7.72, 0.906, 12.087], [-9.257, 3.574, 12.071], [-4.632, 0.886, 12.077], [-6.167, 3.565, 12.082], [-7.714, 6.248, 12.072], [-1.554, 0.894, 12.06], [-3.089, 3.564, 12.085], [-4.63, 6.238, 12.081], [-10.806, 0.892, 12.076], [0.003, 3.569, 12.068], [-1.546, 6.23, 12.076], [-10.8, 6.243, 12.047], [-9.259, 0.002, 13.635], [-10.804, 2.669, 13.582], [-6.18, 0.008, 13.605], [-7.714, 2.704, 13.618], [-9.26, 5.364, 13.586], [-3.087, -0.02, 13.597], [-4.62, 2.65, 13.617], [-6.17, 5.345, 13.601], [-0.041, -0.0, 13.588], [-1.537, 2.68, 13.592], [-3.095, 5.353, 13.638], [0.039, 5.355, 13.592], [-6.016, 14.076, 16.161], [-8.748, 12.102, 16.083], [-9.61, 8.764, 16.101], [-12.07, 12.781, 16.093], [-13.03, 9.368, 16.118], [-15.694, 7.346, 16.187], [-15.754, 12.088, 16.166], [-6.013, 9.294, 16.152], [-4.275, 5.73, 19.015], [-4.93, 10.873, 19.1], [-6.91, 7.812, 18.97], [-7.683, 12.825, 18.997], [-9.663, 9.768, 19.121], [-11.859, 6.862, 19.163], [-12.332, 11.872, 19.096], [-14.464, 8.955, 19.038], [-5.205, 13.39, 21.639], [-7.327, 10.383, 21.639], [-9.449, 7.376, 21.639], [-10.027, 12.388, 21.639], [-12.149, 9.381, 21.639], [-14.271, 6.374, 21.639], [-14.85, 11.386, 21.639], [-4.626, 8.379, 21.639], [-4.337, 5.873, 24.116], [-4.916, 10.884, 24.116], [-7.038, 7.878, 24.116], [-7.616, 12.889, 24.116], [-9.738, 9.882, 24.116], [-11.86, 6.875, 24.116], [-12.438, 11.887, 24.116], [-14.56, 8.88, 24.116]]}, "structure_relaxed_by_DFT": {"cell_angstrom": [[1.543, 8.018, 0.0], [-12.345, 0.0, 0.0], [0.0, 0.0, 29.616]], "elements": ["B", "B", "B", "B", "B", "B", "B", "B", "B", "B", "B", "B", "B", "B", "B", "B", "B", "B", "B", "B", "B", "B", "B", "B", "Ta", "Ta", "Ta", "Ta", "Ta", "Ta", "Ta", "Ta", "Ta", "Ta", "Ta", "Ta", "B", "B", "B", "B", "B", "B", "B", "B", "B", "B", "B", "B", "B", "B", "B", "B", "B", "B", "B", "B", "B", "B", "B", "B", "Ta", "Ta", "Ta", "Ta", "Ta", "Ta", "Ta", "Ta", "Ta", "Ta", "Ta", "Ta", "B", "B", "B", "B", "B", "B", "B", "B", "B", "B", "B", "B", "B", "B", "B", "B", "B", "B", "B", "B", "B", "B", "B", "B", "Ta", "Ta", "Ta", "Ta", "Ta", "Ta", "Ta", "Ta", "Ta", "Ta", "Ta", "Ta", "Pb", "Pb", "Pb", "Pb", "Pb", "Pb", "Pb", "Pb", "Pb", "Pb", "Pb", "Pb", "Pb", "Pb", "Pb", "Pb", "Pb", "Pb", "Pb", "Pb", "Pb", "Pb", "Pb", "Pb", "Pb", "Pb", "Pb", "Pb", "Pb", "Pb", "Pb", "Pb"], "positions_angstrom": [[-9.259, 1.782, 5.5], [-10.802, 4.455, 5.5], [-6.173, 1.782, 5.5], [-7.716, 4.455, 5.5], [-9.259, 7.127, 5.5], [-3.087, 1.782, 5.5], [-4.63, 4.455, 5.5], [-6.173, 7.127, 5.5], [-0.0, 1.782, 5.5], [-1.544, 4.455, 5.5], [-3.087, 7.127, 5.5], [-0.0, 7.127, 5.5], [-7.715, 0.891, 5.5], [-9.258, 3.563, 5.5], [-4.629, 0.891, 5.5], [-6.172, 3.563, 5.5], [-7.715, 6.236, 5.5], [-1.543, 0.891, 5.5], [-3.086, 3.563, 5.5], [-4.629, 6.236, 5.5], [-10.802, 0.891, 5.5], [0.0, 3.563, 5.5], [-1.543, 6.236, 5.5], [-10.802, 6.236, 5.5], [-7.716, 8.018, 7.149], [-10.802, 2.673, 7.149], [-4.629, 8.018, 7.149], [-7.716, 2.673, 7.149], [-9.259, 5.345, 7.149], [-1.543, 8.018, 7.149], [-4.629, 2.673, 7.149], [-6.172, 5.345, 7.149], [1.543, 8.018, 7.149], [-1.543, 2.673, 7.149], [-3.086, 5.345, 7.149], [0.0, 5.345, 7.149], [-9.259, 1.782, 8.772], [-10.802, 4.455, 8.772], [-6.172, 1.782, 8.772], [-7.716, 4.455, 8.772], [-9.259, 7.127, 8.772], [-3.086, 1.782, 8.772], [-4.629, 4.455, 8.772], [-6.172, 7.127, 8.772], [0.0, 1.782, 8.772], [-1.543, 4.455, 8.772], [-3.086, 7.127, 8.772], [0.0, 7.127, 8.772], [-7.716, 0.891, 8.772], [-9.259, 3.564, 8.772], [-4.629, 0.891, 8.772], [-6.172, 3.564, 8.772], [-7.716, 6.236, 8.772], [-1.543, 0.891, 8.772], [-3.086, 3.564, 8.772], [-4.629, 6.236, 8.772], [-10.802, 0.891, 8.772], [0.0, 3.564, 8.772], [-1.543, 6.236, 8.772], [-10.802, 6.236, 8.772], [-9.258, 0.005, 10.426], [-10.803, 2.673, 10.427], [-6.174, -0.0, 10.422], [-7.713, 2.674, 10.424], [-9.259, 5.352, 10.424], [-3.086, -0.008, 10.424], [-4.632, 2.671, 10.423], [-6.17, 5.345, 10.423], [0.001, 0.001, 10.426], [-1.544, 2.672, 10.427], [-3.087, 5.34, 10.427], [-0.001, 5.343, 10.426], [-9.256, 1.786, 12.092], [-10.806, 4.465, 12.072], [-6.176, 1.784, 12.09], [-7.709, 4.465, 12.074], [-9.255, 7.135, 12.089], [-3.088, 1.775, 12.077], [-4.625, 4.448, 12.088], [-6.172, 7.131, 12.083], [-0.0, 1.776, 12.091], [-1.546, 4.454, 12.093], [-3.089, 7.118, 12.077], [-0.002, 7.123, 12.083], [-7.718, 0.896, 12.086], [-9.258, 3.57, 12.072], [-4.635, 0.88, 12.076], [-6.168, 3.56, 12.09], [-7.71, 6.244, 12.075], [-1.54, 0.879, 12.074], [-3.09, 3.557, 12.097], [-4.628, 6.231, 12.085], [-10.8, 0.888, 12.09], [-0.003, 3.566, 12.09], [-1.547, 6.228, 12.092], [-10.8, 6.239, 12.08], [-9.252, -0.003, 13.645], [-10.788, 2.686, 13.598], [-6.17, -0.004, 13.61], [-7.72, 2.694, 13.62], [-9.257, 5.345, 13.604], [-3.088, 0.001, 13.609], [-4.633, 2.655, 13.628], [-6.173, 5.347, 13.613], [-0.008, -0.011, 13.63], [-1.556, 2.653, 13.609], [-3.091, 5.347, 13.653], [0.011, 5.352, 13.631], [-6.082, 14.016, 16.081], [-9.053, 12.453, 16.056], [-9.258, 8.993, 16.032], [-12.288, 12.364, 16.035], [-12.528, 8.896, 16.081], [-15.482, 7.311, 16.076], [-15.712, 12.12, 16.094], [-5.794, 9.233, 16.066], [-4.35, 5.768, 18.821], [-4.956, 10.827, 18.913], [-6.94, 7.823, 18.8], [-7.634, 12.882, 18.873], [-9.711, 9.808, 18.986], [-11.789, 6.995, 18.748], [-12.411, 11.886, 19.063], [-14.558, 8.862, 18.884], [-5.211, 13.388, 21.397], [-7.332, 10.382, 21.397], [-9.454, 7.375, 21.397], [-10.033, 12.386, 21.397], [-12.155, 9.379, 21.397], [-14.276, 6.372, 21.397], [-14.855, 11.384, 21.397], [-4.632, 8.377, 21.397], [-4.343, 5.871, 23.874], [-4.921, 10.883, 23.874], [-7.043, 7.876, 23.874], [-7.622, 12.887, 23.874], [-9.744, 9.88, 23.874], [-11.865, 6.874, 23.874], [-12.444, 11.885, 23.874], [-14.566, 8.878, 23.874]]}, "work_of_adhesion_is_capped": "The calculated work to part is larger than the metal's own work of cohesion, so the work of adhesion is the latter. The work to part is the interface's, and a margin of under about 0.1 J/m² doesn't settle which would break first.", "notes_on_the_results": {"warnings": ["The first layer's atoms have moved sideways against one another by 1.0 Å in rms, so that layer has turned or rearranged under the rest of the film, and the results are for that structure. In PET-MAD this placing takes 1.84 J/m² to part, against a median of 1.83 for all 16.", "Relaxed from where they part, the two sides would give 2.65 J/m². The work to part is less, since a side lies lower when it's relaxed as it was first made."]}, "run_times": ["search of a film's placings with PET-MAD (140 atoms): 119 s on 16 vCPUs (AMD EPYC).", "r²SCAN+rVV10 relaxation of a slab, 5 runs (32 to 140 atoms): 24 to 508 s each on 16 vCPUs (AMD EPYC)."]}